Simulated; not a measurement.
{"formula": "Nb2Ru5SiB2", "space_group": "P4/mbm", "property": "relaxed structure and formation energy", "method": {"name": "r²SCAN", "program": "dft", "known_error": "On alloys and other crystals with few anions or none in our tests, it missed measured formation enthalpies by 0.05 eV per atom and volumes by 1.5% on average. Its competing phases and elements may have used any of our builds. Put on one zero, their energies agreed within 0.13 meV per atom in nine of ten, but about one magnetic run in fifty ended in another state."}, "notes": ["A learned potential took the relaxation's first steps, and DFT finished it. No distortion of lower symmetry was looked for, except any that an order of spins or orbitals brings, so the crystal may be unstable against one.", "The hull is built from a list of measured and predicted phases of these elements, in the same method. Most of those were relaxed by a learned potential and then loosely by DFT, which in a few left the potential's cell as it was.", "In our tests the cohesive energies of 22 transition metals missed by 0.4 eV per atom on average, and a compound carries its elements' errors in proportion.", "The states at the Fermi level are averaged over about 0.1 eV.", "A label such as Ru1 counts that element's sites, in the structure's order.", "Our list of phases has no other structure of this formula, so none was compared."], "structure": {"cell": {"a": 9.218, "c": 2.941}, "sites": [["Nb", "4g", 0.1768, 0.6768, 0], ["Ru", "2c", 0, 0.5, 0.5], ["Ru", "8j", 0.0671, 0.2113, 0.5], ["Si", "2a", 0, 0, 0], ["B", "4g", 0.3754, 0.8754, 0]], "relaxed_in": "r²SCAN", "before_relaxation": {"source": "a calculated one from the Alexandria database", "space_group": "P4/mbm", "cell": {"a": 9.304, "c": 2.955}, "sites": [["Nb", "4g", 0.1767, 0.6767, 0], ["Ru", "2c", 0, 0.5, 0.5], ["Ru", "8j", 0.0667, 0.2111, 0.5], ["Si", "2a", 0, 0, 0], ["B", "4g", 0.3754, 0.8754, 0]]}}, "values": {"formation_energy_eV_per_atom": -0.652, "energy_above_hull_meV_per_atom": 0, "cohesive_energy_eV_per_atom": 6.79, "band_gap_eV": 0.0, "states_at_fermi_level_per_eV_per_atom": 0.33, "unenhanced_sommerfeld_coefficient_mJ_per_K2_per_mol_of_atoms": 0.77, "density_g_per_cm3": 9.85, "volume_Å3_per_atom": 12.49, "magnetic_order": "none", "dimensions_of_bonding": 3, "is_polar": false, "nearest_neighbours_Å": {"Ru–B": 2.18, "Ru–Si": 2.52, "Nb–B": 2.59}, "neighbours": {"Nb": "3 B (1 at 2.59 and 2 at 2.82 Å), 10 Ru (2 at 2.73, 4 at 2.80 and 4 at 2.88 Å) and 2 Nb at 2.94 Å", "Ru1": "4 B at 2.19 Å, 6 Ru (4 at 2.73 and 2 at 2.94 Å) and 4 Nb at 2.73 Å", "Ru2": "2 B at 2.18 Å (85° apart), 2 Si at 2.52 Å, 6 Ru (1 at 2.73, 3 at 2.89 and 2 at 2.94 Å) and 4 Nb (2 at 2.80 and 2 at 2.88 Å)", "Si": "8 Ru at 2.52 Å [cube]", "B": "6 Ru (4 at 2.18 and 2 at 2.19 Å) and 3 Nb (1 at 2.59 and 2 at 2.82 Å)"}, "shortest_distances_of_other_pairs_Å": {"Si–Si": 2.94, "Nb–Si": 3.4}, "lowest_mixture_of_other_formulas": [{"formula": "Nb3Ru5B2", "space_group": "P4/mbm", "share_of_atoms": 0.667, "formation_energy_eV_per_atom": -0.517, "structure_is_from": "the Materials Project"}, {"formula": "RuSi", "space_group": "P2_13", "share_of_atoms": 0.2, "formation_energy_eV_per_atom": -0.66, "structure_is_from": "the Materials Project"}, {"formula": "RuB", "space_group": "P-6m2", "share_of_atoms": 0.133, "formation_energy_eV_per_atom": -0.356, "structure_is_by_analogy": true}], "energy_above_that_mixture_meV_per_atom": -128}, "notes_on_the_results": {"notes": ["The formation energy is relative to bcc Nb, hcp Ru, diamond Si and α-rhombohedral B.", "The relaxed crystal is itself among the listed phases, one from Alexandria.", "No lower state came from starting with parallel or opposed spins."]}, "run_times": {"relaxation_and_ground_state": ["The learned potential PET-MAD, first guess at the structure, which DFT may not use (20 atoms): 14 s on 4 vCPUs (AMD EPYC).", "r²SCAN single point, 13 runs: from 9 s (20 atoms, 126 k-points, light settings) to 1.8 min (40 atoms, 64 k-points, spin-polarised, light settings) on 4 vCPUs, summing to 7.9 min.", "r²SCAN relaxation (20 atoms, 144 k-points, 6 steps): 27 s on 16 vCPUs (AMD EPYC).", "r²SCAN single point with band energies (20 atoms, 162 k-points, bands at 109 k-points): 30 s on 4 vCPUs (Intel Xeon 6975P-C).", "Together these used 42 vCPU-minutes."]}}